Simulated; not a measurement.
{"material": "amorphous SiO₂/largely crystalline HfO₂ with an oxide layer of 50% P and 50% V, at 10.9×10¹⁴ cations/cm²", "family": "thinner and thicker dipole layers between amorphous silica and largely crystalline hafnia", "design": {"dopant": "P", "codopant": "V", "share": 50, "cations": 12}, "added_cations_1e14_per_cm2": {"P": 5.44, "V": 5.44}, "method": "Learned potentials made this structure. NEP89 quenched the two films, and PET-MAD relaxed them, and then, with every mass set to 25 u, melted the middle of the stack at 5000 K, held it at 3200 K for 4.5 ps, cooled it to 1400 K in 9 ps and then to 100 K, and relaxed it. r²SCAN at 500 eV (PAW, Γ point, dipole correction) then relaxed it for up to 12 steps, towards 0.12 eV/Å. Atoms tagged 0 stayed where the potentials put them, and those tagged 2 moved as one body. The undoped stacks' and crystalline oxides' values were calculated beforehand in the DFT code, with the same PAW files. A threshold shift is the vacuum step of a blank, which is the same stack with a layer of HfO₂, less this stack's. In trials with P alone, at eight cations a cell, no chain of bonds joined the silica to the hafnia in 3 of 16 cells. The shift of such a cell is that of two separate faces with the oxide between them, and not of a bonded gate stack. The blank's layer has as many cations as this one. What HSE06 adds to the blank is taken from a blank with eight. No cell was tested for whether bonds still join the silica to the hafnia.", "check_against_measurements": "At this dose the method failed its check. With La, Al and Y, mean shifts from the blank were 0.37 V off, where predicting no shift gives 0.29, though the three came out in the measured order. From the stack with no layer, which wasn't the check's zero, they were 0.20 V off. The measured values were interpolated or scaled from other doses, and the other elements and quantities are unchecked at this one. No measured shift was compared for P. No measured shift was compared for V.", "limits": "There is no silicon channel, gate metal or fixed charge, and the layer was put at the interface by hand. The potentials have no explicit long-range electrostatics. PET-MAD's energies favour large dipoles more than r²SCAN's do, so it probably exaggerates differences between layers. The slab's free faces can set its gap. The melt's height is fixed by an assumed volume for each oxide, which the added thickness mostly repeats.", "note": "This is one small glass. Its step scatters from glass to glass by 0.6 to 1.2 V, depending on the layer, so only the mean of many is a prediction. A state's shares are as the DFT code divides it among the atoms, and another division would give other shares.", "zero_of_the_shifts": "The blank only adds HfO₂ to HfO₂, which should shift nothing, yet its vacuum step lies 0.41 ± 0.05 V from that of the stack with no layer, for an unknown cause. So the zero of these shifts is unsure by about that much, and those from the blank were mostly more negative than the measured ones.", "r2SCAN": {"vacuum_step_hafnia_less_silica_eV": 0.634, "slab_gap_eV": 0.279, "highest_filled_state_shares": {"Si": 0.0, "O": 0.96, "Hf": 0.04, "P": 0.0, "V": 0.0}, "lowest_empty_state_shares": {"Si": 0.0, "O": 0.28, "Hf": 0.0, "P": 0.02, "V": 0.7}, "threshold_shift_V": -2.396, "largest_force_left_eV_per_angstrom": 0.081, "dopants": {"P": {"effective_coordination_number": 3.94, "oxygen_bond_angstrom": 1.536, "share_of_its_oxygens_on_Si": 0.04, "share_of_its_oxygens_on_Hf": 0.46}, "V": {"effective_coordination_number": 3.81, "oxygen_bond_angstrom": 1.725, "share_of_its_oxygens_on_Si": 0.04, "share_of_its_oxygens_on_Hf": 0.4}}, "Si_O_Si_bridges": 47, "oxygens_on_one_Si": 2, "O_O_bonds": 0}, "structure_from_the_learned_potentials": {"cell_angstrom": [10.5, 10.5, 32.0], "elements": "Si O O Si O O O O O O O O O O Si O O O O Si O Si O Si O O O Si O O Si O Si Si O O O O O Si O O Si Si Si Si Si O O O O O O Si Si O O O Si Si Si Si O O O O O O Si Si O O O O Hf O O Hf Hf O O Hf O O O O O Hf Hf O O Hf Hf O O Hf O O O O O Hf O O O Hf Hf Hf O O Hf O O O Hf O O O O O O O O Hf O Hf Hf Hf Hf O O O O O O O O Hf Hf Hf Hf O O O P P O O O O P O P O O V O O O O O O O O O V O V O O O O V O O O P V O O O V P O O O", "tags": "100111110011010010000000101011011001100100010100000110010011110011111001221221222221111112221121211121212221121212221122112211212111221212221111111111111111111111111111111111111111111111", "positions_angstrom": [[5.418, 5.138, 9.944], [6.033, 1.217, 6.351], [3.886, 8.082, 8.667], [2.954, 3.349, 11.036], [1.323, 0.982, 11.957], [0.494, 6.41, 11.917], [10.29, 0.215, 9.917], [6.808, 4.453, 10.457], [4.447, 2.524, 8.078], [1.002, 2.716, 5.314], [3.367, 2.643, 12.44], [7.72, 2.146, 11.325], [8.086, 0.843, 8.037], [1.525, 7.791, 9.82], [3.244, 1.565, 8.607], [6.092, 9.52, 7.883], [1.547, 4.072, 11.359], [9.304, 9.105, 8.086], [6.905, 5.936, 6.08], [1.547, 9.244, 5.918], [5.449, 5.414, 8.33], [9.769, 4.477, 8.547], [0.288, 3.91, 7.446], [2.596, 6.413, 6.041], [6.492, 0.16, 12.447], [10.462, 9.365, 5.639], [7.854, 10.133, 10.278], [6.982, 0.121, 7.053], [5.246, 2.077, 15.788], [4.115, 4.283, 10.431], [2.14, 1.703, 5.929], [9.297, 4.307, 11.654], [4.508, 7.042, 12.16], [4.805, 9.402, 8.854], [7.857, 9.764, 5.985], [8.91, 3.327, 9.295], [2.929, 7.345, 11.99], [8.753, 5.523, 7.856], [1.642, 5.239, 5.443], [2.677, 1.224, 12.802], [5.622, 3.816, 6.178], [9.032, 7.354, 6.022], [8.516, 5.862, 6.292], [7.83, 0.557, 11.629], [4.952, 2.414, 6.527], [0.145, 10.472, 11.516], [9.152, 8.893, 6.45], [4.192, 6.049, 6.021], [2.104, 0.169, 5.377], [2.278, 7.878, 5.336], [9.487, 4.816, 5.432], [2.765, 2.089, 10.03], [0.72, 9.007, 11.91], [5.515, 5.344, 6.694], [2.284, 7.912, 8.418], [5.102, 9.647, 10.429], [2.138, 6.531, 7.596], [2.01, 1.713, 7.565], [8.927, 10.349, 9.064], [1.428, 7.642, 11.424], [0.221, 4.99, 11.199], [8.149, 3.57, 10.715], [3.814, 0.082, 8.445], [1.738, 9.137, 7.521], [0.109, 5.308, 9.627], [9.268, 0.278, 12.349], [5.228, 6.516, 10.809], [3.792, 0.076, 12.6], [5.145, 9.86, 12.034], [0.465, 4.179, 5.856], [3.65, 2.209, 5.579], [5.222, 8.384, 12.687], [7.335, 10.087, 26.62], [2.087, 3.076, 26.637], [1.676, 8.272, 22.297], [2.087, 10.08, 26.625], [4.53, 6.573, 26.686], [4.907, 8.368, 22.596], [5.959, 3.076, 25.145], [9.774, 3.08, 26.683], [7.334, 3.083, 26.613], [0.714, 10.081, 25.153], [9.776, 6.583, 26.677], [8.724, 2.843, 22.218], [5.567, 7.758, 20.788], [7.198, 1.767, 20.493], [9.145, 2.443, 17.943], [8.96, 2.949, 19.998], [5.778, 2.984, 19.418], [2.086, 6.583, 26.635], [4.53, 3.071, 26.681], [0.716, 3.082, 25.162], [3.564, 5.007, 22.607], [0.536, 3.035, 23.109], [10.099, 4.831, 24.868], [7.016, 6.016, 21.315], [2.123, 8.328, 24.673], [0.737, 9.98, 23.051], [8.982, 8.11, 15.52], [7.755, 2.304, 15.528], [7.371, 8.33, 24.668], [4.046, 1.152, 17.247], [10.098, 8.332, 24.862], [4.706, 5.176, 20.899], [2.126, 4.833, 24.68], [8.629, 8.331, 26.25], [3.379, 1.323, 26.258], [10.473, 1.214, 22.368], [2.406, 7.121, 20.31], [7.373, 4.838, 24.664], [4.047, 1.285, 22.737], [4.53, 10.073, 26.684], [8.342, 7.331, 20.437], [9.776, 10.081, 26.676], [8.626, 1.331, 26.247], [7.37, 1.332, 24.662], [4.444, 8.151, 18.029], [0.596, 6.65, 23.061], [10.098, 1.334, 24.863], [4.843, 1.324, 24.862], [2.076, 1.312, 21.659], [5.927, 6.545, 23.012], [4.848, 4.827, 24.87], [3.378, 8.323, 26.259], [3.338, 7.043, 22.822], [10.323, 4.862, 22.537], [8.626, 4.831, 26.25], [4.232, 6.88, 19.626], [5.96, 10.077, 25.151], [8.495, 5.54, 22.412], [1.85, 4.921, 21.619], [4.002, 9.846, 16.29], [2.123, 1.336, 24.674], [4.846, 8.325, 24.868], [5.557, 1.272, 18.429], [7.336, 6.582, 26.629], [10.188, 1.493, 20.448], [0.717, 6.582, 25.158], [5.965, 6.577, 25.156], [3.382, 4.824, 26.264], [1.332, 5.334, 19.652], [10.439, 6.711, 19.188], [6.993, 6.601, 15.085], [8.514, 0.328, 22.485], [4.108, 4.836, 17.636], [1.351, 2.112, 15.449], [4.786, 5.945, 13.388], [9.377, 8.848, 18.724], [2.81, 0.752, 18.868], [1.923, 3.269, 19.565], [4.86, 8.616, 16.638], [0.066, 8.493, 20.936], [9.68, 7.845, 19.881], [4.304, 2.124, 20.706], [0.036, 1.304, 15.701], [2.618, 1.879, 20.124], [10.127, 4.457, 20.508], [3.62, 3.125, 23.182], [7.252, 4.292, 20.108], [1.29, 6.222, 15.802], [7.778, 7.047, 17.437], [0.927, 3.53, 15.038], [5.974, 2.39, 22.85], [6.862, 9.207, 18.995], [6.274, 4.219, 15.017], [7.781, 8.917, 17.787], [6.325, 9.02, 16.492], [8.97, 1.519, 16.584], [2.252, 2.096, 16.635], [8.362, 0.077, 17.04], [4.612, 7.442, 15.632], [5.596, 10.24, 23.039], [5.388, 5.882, 15.001], [9.088, 5.539, 15.867], [0.513, 4.595, 17.707], [2.116, 1.338, 14.338], [6.419, 3.026, 15.994], [0.341, 5.007, 16.116], [3.309, 9.547, 22.135], [2.912, 5.582, 18.258], [4.096, 3.363, 18.073], [7.483, 1.657, 22.285], [8.301, 6.885, 15.973], [5.293, 5.525, 18.317], [4.148, 4.966, 16.112], [6.649, 3.468, 17.423]]}, "structure_after_r2SCAN": {"cell_angstrom": [10.5, 10.5, 32.0], "elements": "Si O O Si O O O O O O O O O O Si O O O O Si O Si O Si O O O Si O O Si O Si Si O O O O O Si O O Si Si Si Si Si O O O O O O Si Si O O O Si Si Si Si O O O O O O Si Si O O O O Hf O O Hf Hf O O Hf O O O O O Hf Hf O O Hf Hf O O Hf O O O O O Hf O O O Hf Hf Hf O O Hf O O O Hf O O O O O O O O Hf O Hf Hf Hf Hf O O O O O O O O Hf Hf Hf Hf O O O P P O O O O P O P O O V O O O O O O O O O V O V O O O O V O O O P V O O O V P O O O", "tags": "100111110011010010000000101011011001100100010100000110010011110011111001221221222221111112221121211121212221121212221122112211212111221212221111111111111111111111111111111111111111111111", "positions_angstrom": [[5.423, 5.129, 9.944], [6.033, 1.217, 6.351], [3.886, 8.082, 8.667], [2.957, 3.35, 11.032], [1.342, 0.99, 11.945], [0.494, 6.415, 11.911], [10.31, 0.214, 9.908], [6.804, 4.423, 10.446], [4.447, 2.524, 8.078], [1.002, 2.716, 5.314], [3.385, 2.626, 12.417], [7.747, 2.132, 11.322], [8.086, 0.843, 8.037], [1.537, 7.778, 9.821], [3.244, 1.565, 8.607], [6.092, 9.52, 7.883], [1.556, 4.08, 11.35], [9.304, 9.105, 8.086], [6.905, 5.936, 6.08], [1.547, 9.244, 5.918], [5.449, 5.414, 8.33], [9.769, 4.477, 8.547], [0.288, 3.91, 7.446], [2.596, 6.413, 6.041], [6.522, 0.128, 12.437], [10.462, 9.365, 5.639], [7.877, 10.129, 10.273], [6.982, 0.121, 7.053], [5.404, 1.934, 15.667], [4.109, 4.284, 10.41], [2.14, 1.703, 5.929], [9.303, 4.305, 11.648], [4.535, 7.0, 12.168], [4.805, 9.402, 8.854], [7.857, 9.764, 5.985], [8.914, 3.324, 9.29], [2.953, 7.302, 11.987], [8.753, 5.523, 7.856], [1.642, 5.239, 5.443], [2.726, 1.186, 12.757], [5.622, 3.816, 6.178], [9.032, 7.354, 6.022], [8.516, 5.862, 6.292], [7.856, 0.543, 11.63], [4.952, 2.414, 6.527], [0.174, 10.469, 11.509], [9.152, 8.893, 6.45], [4.192, 6.049, 6.021], [2.104, 0.169, 5.377], [2.278, 7.878, 5.336], [9.487, 4.816, 5.432], [2.76, 2.093, 10.021], [0.765, 9.009, 11.896], [5.515, 5.344, 6.694], [2.284, 7.912, 8.418], [5.152, 9.611, 10.412], [2.138, 6.531, 7.596], [2.01, 1.713, 7.565], [8.941, 10.354, 9.063], [1.457, 7.629, 11.43], [0.226, 4.994, 11.199], [8.158, 3.56, 10.717], [3.814, 0.082, 8.445], [1.738, 9.137, 7.521], [0.106, 5.307, 9.625], [9.296, 0.257, 12.338], [5.245, 6.508, 10.795], [3.822, 0.04, 12.505], [5.187, 9.815, 12.016], [0.465, 4.179, 5.856], [3.65, 2.209, 5.579], [5.247, 8.347, 12.684], [7.563, 9.743, 26.408], [2.315, 2.732, 26.425], [1.875, 7.951, 22.097], [2.315, 9.736, 26.413], [4.758, 6.229, 26.474], [5.109, 8.05, 22.412], [6.188, 2.732, 24.934], [10.002, 2.736, 26.471], [7.562, 2.739, 26.401], [0.942, 9.737, 24.941], [10.004, 6.239, 26.465], [8.854, 2.498, 22.095], [5.74, 7.422, 20.586], [7.316, 1.5, 20.343], [9.289, 2.235, 17.811], [9.078, 2.639, 19.896], [5.857, 2.782, 19.4], [2.315, 6.239, 26.424], [4.759, 2.727, 26.469], [0.944, 2.738, 24.95], [3.751, 4.67, 22.394], [0.708, 2.686, 22.895], [10.328, 4.487, 24.656], [7.277, 5.769, 21.144], [2.351, 7.984, 24.461], [0.923, 9.643, 22.855], [9.016, 7.974, 15.42], [7.907, 2.193, 15.42], [7.599, 7.986, 24.456], [4.155, 1.011, 17.119], [10.326, 7.988, 24.65], [4.803, 4.763, 20.568], [2.354, 4.489, 24.468], [8.857, 7.987, 26.038], [3.607, 0.979, 26.046], [10.621, 0.858, 22.192], [2.531, 6.824, 20.158], [7.601, 4.494, 24.452], [4.171, 0.95, 22.605], [4.758, 9.729, 26.472], [8.521, 7.166, 20.29], [10.004, 9.737, 26.464], [8.854, 0.987, 26.035], [7.598, 0.988, 24.45], [4.499, 8.043, 17.976], [0.812, 6.334, 22.846], [10.327, 0.99, 24.651], [5.071, 0.98, 24.65], [2.2, 0.949, 21.488], [6.117, 6.189, 22.786], [5.076, 4.483, 24.659], [3.607, 7.979, 26.047], [3.555, 6.699, 22.59], [10.542, 4.539, 22.377], [8.854, 4.487, 26.038], [4.361, 6.607, 19.466], [6.189, 9.733, 24.939], [8.736, 5.269, 22.216], [2.023, 4.593, 21.43], [4.114, 9.69, 16.156], [2.351, 0.992, 24.462], [5.075, 7.981, 24.656], [5.619, 1.087, 18.312], [7.564, 6.238, 26.418], [10.334, 1.206, 20.268], [0.945, 6.238, 24.947], [6.194, 6.233, 24.944], [3.61, 4.48, 26.052], [1.453, 5.04, 19.5], [10.571, 6.448, 19.041], [7.012, 6.505, 14.992], [8.664, -0.039, 22.253], [4.183, 4.65, 17.43], [1.451, 1.981, 15.385], [4.83, 5.85, 13.332], [9.542, 8.6, 18.519], [2.921, 0.48, 18.681], [2.058, 2.981, 19.382], [4.939, 8.474, 16.594], [0.273, 8.302, 20.713], [9.864, 7.623, 19.711], [4.384, 1.818, 20.551], [0.179, 1.105, 15.629], [2.709, 1.57, 19.968], [10.274, 4.147, 20.33], [3.761, 2.796, 22.981], [7.39, 4.046, 19.98], [1.366, 6.046, 15.611], [7.887, 6.847, 17.329], [0.959, 3.344, 14.88], [6.115, 2.069, 22.668], [7.038, 9.03, 18.908], [6.396, 4.13, 15.016], [7.931, 8.736, 17.677], [6.412, 8.81, 16.429], [9.092, 1.336, 16.455], [2.35, 2.058, 16.565], [8.453, -0.104, 16.891], [4.66, 7.256, 15.608], [5.811, 9.921, 22.822], [5.429, 5.747, 14.964], [9.134, 5.395, 15.664], [0.581, 4.404, 17.492], [2.262, 1.195, 14.312], [6.564, 2.882, 15.937], [0.392, 4.849, 15.922], [3.509, 9.221, 21.965], [2.984, 5.351, 18.075], [4.261, 3.205, 17.919], [7.626, 1.3, 22.152], [8.363, 6.726, 15.857], [5.374, 5.458, 17.94], [4.132, 4.742, 15.887], [6.801, 3.261, 17.375]]}, "run_times": ["melt and quench of 2 cells with the learned potential PET-MAD, 64 runs (186 atoms): 2,482 to 6,458 s each on 4 vCPUs (AMD EPYC, Intel Xeon).", "r²SCAN relaxation, 127 runs (186 atoms): 178 to 1,046 s each on 16 vCPUs (AMD EPYC, Intel Xeon).", "HSE06 single point, 4 runs (186 atoms): 775 to 1,343 s each on 16 vCPUs (AMD EPYC, Intel Xeon)."]}